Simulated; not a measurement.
{"subject": "A step of wet etching: the Si–N bond of Si(OH)₃–N(SiH₃)₂, attacked in water by water, helped by H₂SO₄, with 3 further water molecules", "context": "The cluster is a free molecule that stands for one site of silicon nitride, with no lattice to hold it. The etchant is met in hot sulfuric acid. Clusters and etchants are crossed systematically, so this needn't be a workable etch, and one step's rate isn't a film's etch rate.", "cluster_smiles": "O[Si:1](O)(O)[N:2]([SiH3])[SiH3]", "etchant_smiles": "[OH2:3].OS(O)(=O)=O", "numbered_atoms": "1 is the centre, 2 leaves it, and 3 or an atom like it attacks. Protons on N, O, S and halogens are free to move, so the names are of the starting forms.", "total_charge": 0, "method": {"search": "A learned potential (OrbMol-v2), with a correction for the solvent that we fitted to DFT, searched at random for the complexes, intermediates and saddles, with protons passing directly or by way of the other molecules. It kept only paths on which the named etchant breaks the named bond, though a water may bind the centre too, and which leave the cluster's other bonds whole. So an attack by another of the molecules, on another bond or on a capping group may be faster. Most of that search ran on a quicker network that we taught to copy the potential, which then refined the lowest. All structures are closed shells, so no path by way of radicals, or of the solid's own electrons and holes, was searched.", "structures_and_vibrations": "B3LYP-D4 in PySCF, in a C-PCM continuum of water with SMD's radii (but at least 2 Å for metals), then converged the lowest candidates, followed each saddle downhill to both its ends by relaxations in short steps, and gave the vibrations, by differences of its forces. Its basis is def2-SVP on H to F, and def2-TZVP on heavier atoms without the main groups' f functions, with diffuse functions on N, chalcogens and halogens. Every structure, vibration and energy here is from DFT or beyond. ", "energies": "Final energies are single points by PySCF, in the def2-TZVPD basis with density fitting, in SMD's continuum of water at 25 °C, with SMD18's radii for Br and I and at least 2 Å for each metal. Elements past Kr have def2's scalar-relativistic core potentials, and there is no other relativity, no spin–orbit coupling and no counterpoise correction. The second continuum is C-PCM, with 1.2 times the van der Waals radii (1.32 Å for H, and at least 2.4 Å for metals) and no surface tensions. The values in a vacuum are on the same structures. There most ions with two or more negative charges don't bind their last electrons, which only the basis holds in. CCSD(T) is a composite estimate of its basis limit in a vacuum, with ωB97M-V's solvation energy added: Hartree–Fock in quadruple zeta, MP2's correlation extrapolated from triple and quadruple zeta (both by PySCF), and Psi4's DLPNO-CCSD(T) less its local MP2 in triple zeta, with its normal cut-offs, but for a tight one on pairs and looser ones on triples. The bases are jun-cc-pV(n+d)Z for H, B to F and Al to Cl, cc-pwCVnZ for the d block, and aug-cc-pwCVnZ less its highest diffuse shell for the heavier p block, with core potentials from Cu on. The d block's outer cores and the heavier p block's d shells are correlated, and other cores are frozen. On 14 small reactions of ours, the local approximation was 0.014 eV (0.6% of their mean size) from canonical CCSD(T) on average, and at most 0.04 eV (3%), and bound every complex a little too weakly.", "charges_and_bond_orders": "Charges, Wiberg's bond orders (both in intrinsic atomic orbitals) and frontier levels are ωB97M-V's in SMD. Atoms are numbered by their lines in that point's own structure, and angles are in degrees.", "free_energies": "A free energy adds to each method's energy the zero-point and thermal terms of a rigid rotor and harmonic oscillator, with Grimme's free-rotor entropy for soft modes, at 1 mol/L. Each state is the lowest arrangement that was found for it, with no symmetry number or entropy of conformers, so values are for one bond. Changes of conformer and of hydrogen bonds, the moves of protons away from an intermediate's centre or within the reactants' and products' complexes, and a metal's uptake of water are all taken to be fast.", "barriers_and_rates": "The barrier is the largest rise in free energy along the path, from the separate reactants, their complex, or any intermediate that is reached before that rise's top. B3LYP-D4, with estimated thermal terms, judges which minima off the path are so reached. But where such a minimum seemed deep enough to raise the barrier, and its way in lay within about 30 kJ/mol of that top, ωB97M-V at 25 °C settles it for all methods. Every method's barrier is along the path that is lowest by ωB97M-V, which needn't be its own lowest. Rates are Eyring's, with no tunnelling or recrossing. The continuum is that of pure water at 25 °C at every temperature, which is a rough stand-in for a hot or concentrated bath, and its own entropy is counted in the energy. Bringing molecules together costs a gas's entropy here, so a barrier from the separate reactants probably grows too fast with temperature, by roughly 15 kJ/mol in 100 K, and these rates give no reliable activation energy."}, "known_errors": "These calculations missed their check against measurements, in every method. On 31 measured rates of molecules in water, ωB97M-V's barriers are 13 kJ/mol (17%) off on average, which is over a hundredfold in rate. It orders 49 of 53 clearly different pairs of molecules' rates rightly, but its differences are about as far off as the measured ones are large. Against 19 etch rates of Si, Ge and their compounds, each taken as one site's barrier, it's 27 kJ/mol (30%) off, and orders only 16 of 21 clear pairs rightly, so it doesn't predict selectivities. Its 22 activation energies are 30 kJ/mol (51%) too low on average. No molecule tested an oxidation, fluoride's attack on Si, or any bond of Si or Ge but Si–O, and nothing tested HfO₂, ZrO₂, a low-k film or any III–V compound but AlN. For Si–N bonds, ωB97M-V's barriers are 38 kJ/mol (40%) too low on average against six etch rates of silicon nitride, and they wrongly make it faster than silica in dilute HF. Water's own path also runs in such a bath, so a barrier above water's doesn't mean that this etchant slows the step. In our own tests, three new searches in place of the one, with an earlier and less thorough way of following them up, moved 102 barriers by 4 kJ/mol (6%) on average, 13 of them by over 10, and by at most 26. Converging and vibrating the structures again in a triple-zeta basis on every atom moved 21 smaller cases' barriers by 1.2 kJ/mol (1.4%) on average, and by at most 4. The forces leave out the grid's response. Adding it, on a finer grid, moved 34 structures' free energies by 0.3 kJ/mol on average (0.4% of a typical barrier), and by at most 3.", "separate_reactants": {"about": "The zero of every level is the cluster alone at 1 mol/L, and the etchant together with its waters at 1 mol/L, each in the continuum. That leaves out the coming together of HSO₄⁻ and H₃O⁺ from a dilute bath, whose free energy is +13 kJ/mol by ωB97M-V at 1 mol/L, from three waters round each.", "cluster": {"centre": "Si2", "centre's_charge": 1.9, "centre's_neighbours": [{"atoms": "Si2–N5", "group": "N(Si)(Si), which leaves", "length_ang": 1.715, "bond_order": 0.74, "charge": -1.35, "hydrogen_bonds_accepted": 0}, {"atoms": "Si2–O1", "group": "OH", "length_ang": 1.641, "bond_order": 0.75, "charge": -0.9, "hydrogen_bonds_accepted": 0, "angle_from_the_leaving_atom": 103}, {"atoms": "Si2–O3", "group": "OH", "length_ang": 1.64, "bond_order": 0.75, "charge": -0.91, "hydrogen_bonds_accepted": 0, "angle_from_the_leaving_atom": 114}, {"atoms": "Si2–O4", "group": "OH", "length_ang": 1.64, "bond_order": 0.75, "charge": -0.91, "hydrogen_bonds_accepted": 0, "angle_from_the_leaving_atom": 114}], "highest_filled_eV": -9.952, "lowest_empty_eV": 0.668}, "etchant_with_its_waters": {"molecules": "HSO₄⁻ + H₃O⁺ + 3 H₂O", "highest_filled_eV": -10.392}}, "mechanism": "associative: the centre takes a new group, and the bond breaks afterwards", "lowest_path_found": [{"point": "the reactants' complex", "molecules": "Si₃H₉NO₃ + HSO₄⁻ + H₃O⁺ + 3 H₂O", "free_energy_at_25_C_kJ_per_mol": {"ωB97M-V": 15.1, "PBE0-D3(BJ)": 9.2, "r²SCAN-D4": 8.9, "LC-ωPBE-D3(BJ)": 16.6, "ωB97M-V in C-PCM": 10.8}, "energy_without_thermal_terms_by_ωB97M-V_kJ_per_mol": -54.9, "centre": "Si2", "centre's_charge": 1.88, "centre's_neighbours": [{"atoms": "Si2–N5", "group": "N(Si)(Si), which leaves", "length_ang": 1.705, "bond_order": 0.78, "charge": -1.34, "hydrogen_bonds_accepted": 0}, {"atoms": "Si2–O1", "group": "OH", "length_ang": 1.63, "bond_order": 0.78, "charge": -0.91, "hydrogen_bonds_accepted": 0, "angle_from_the_leaving_atom": 111}, {"atoms": "Si2–O3", "group": "OH", "length_ang": 1.651, "bond_order": 0.72, "charge": -0.88, "hydrogen_bonds_accepted": 1, "angle_from_the_leaving_atom": 109}, {"atoms": "Si2–O4", "group": "OH", "length_ang": 1.654, "bond_order": 0.7, "charge": -0.88, "hydrogen_bonds_accepted": 1, "angle_from_the_leaving_atom": 109}]}, {"point": "saddle 1", "what": "Between the two ends of its descents, Si2–O15 forms.", "unstable_mode_per_cm": "96i", "that_mode_mostly_changes": ["Si2–O15"], "free_energy_at_25_C_kJ_per_mol": {"ωB97M-V": 48.3, "PBE0-D3(BJ)": 55.4, "r²SCAN-D4": 51.4, "LC-ωPBE-D3(BJ)": 51.7, "ωB97M-V in C-PCM": 41.3}, "energy_without_thermal_terms_by_ωB97M-V_kJ_per_mol": -19.7, "centre": "Si2", "centre's_charge": 1.86, "centre's_neighbours": [{"atoms": "Si2–N5", "group": "NH(Si)(Si), which leaves", "length_ang": 1.874, "bond_order": 0.51, "charge": -1.11, "hydrogen_bonds_accepted": 0}, {"atoms": "Si2–O1", "group": "OH", "length_ang": 1.623, "bond_order": 0.77, "charge": -0.89, "hydrogen_bonds_accepted": 1, "angle_from_the_leaving_atom": 95}, {"atoms": "Si2–O3", "group": "OH", "length_ang": 1.616, "bond_order": 0.8, "charge": -0.92, "hydrogen_bonds_accepted": 0, "angle_from_the_leaving_atom": 99}, {"atoms": "Si2–O4", "group": "OH", "length_ang": 1.632, "bond_order": 0.76, "charge": -0.89, "hydrogen_bonds_accepted": 0, "angle_from_the_leaving_atom": 95}, {"atoms": "Si2–O15", "group": "OH₂", "length_ang": 2.408, "bond_order": 0.18, "charge": -0.74, "hydrogen_bonds_accepted": 0, "angle_from_the_leaving_atom": 177}]}, {"point": "intermediate 1", "what": "an adduct", "molecules": "Si₃H₁₂NO₄⁺ + HSO₄⁻ + 3 H₂O", "free_energy_at_25_C_kJ_per_mol": {"ωB97M-V": 36.2, "PBE0-D3(BJ)": 41.8, "r²SCAN-D4": 37.4, "LC-ωPBE-D3(BJ)": 37.1, "ωB97M-V in C-PCM": 30.1}, "energy_without_thermal_terms_by_ωB97M-V_kJ_per_mol": -38.8, "centre": "Si2", "centre's_charge": 1.85, "centre's_neighbours": [{"atoms": "Si2–N5", "group": "NH(Si)(Si), which leaves", "length_ang": 1.982, "bond_order": 0.42, "charge": -1.09, "hydrogen_bonds_accepted": 0}, {"atoms": "Si2–O1", "group": "OH", "length_ang": 1.655, "bond_order": 0.71, "charge": -0.88, "hydrogen_bonds_accepted": 1, "angle_from_the_leaving_atom": 88}, {"atoms": "Si2–O3", "group": "OH", "length_ang": 1.64, "bond_order": 0.76, "charge": -0.92, "hydrogen_bonds_accepted": 0, "angle_from_the_leaving_atom": 89}, {"atoms": "Si2–O4", "group": "OH", "length_ang": 1.653, "bond_order": 0.73, "charge": -0.89, "hydrogen_bonds_accepted": 0, "angle_from_the_leaving_atom": 87}, {"atoms": "Si2–O15", "group": "OH₂", "length_ang": 1.884, "bond_order": 0.43, "charge": -0.71, "hydrogen_bonds_accepted": 0, "angle_from_the_leaving_atom": 176}]}, {"point": "saddle 2", "what": "Between the two ends of its descents, H33 moves from O15 to O12.", "unstable_mode_per_cm": "700i", "that_mode_mostly_changes": ["O15–H33", "O12–H33"], "free_energy_at_25_C_kJ_per_mol": {"ωB97M-V": 48.0, "PBE0-D3(BJ)": 46.9, "r²SCAN-D4": 40.8, "LC-ωPBE-D3(BJ)": 44.4, "ωB97M-V in C-PCM": 47.1}, "energy_without_thermal_terms_by_ωB97M-V_kJ_per_mol": -22.0, "centre": "Si2", "centre's_charge": 1.85, "centre's_neighbours": [{"atoms": "Si2–N5", "group": "NH(Si)(Si), which leaves", "length_ang": 2.002, "bond_order": 0.41, "charge": -1.1, "hydrogen_bonds_accepted": 0}, {"atoms": "Si2–O1", "group": "OH", "length_ang": 1.684, "bond_order": 0.65, "charge": -0.85, "hydrogen_bonds_accepted": 1, "angle_from_the_leaving_atom": 87}, {"atoms": "Si2–O3", "group": "OH", "length_ang": 1.644, "bond_order": 0.75, "charge": -0.92, "hydrogen_bonds_accepted": 0, "angle_from_the_leaving_atom": 87}, {"atoms": "Si2–O4", "group": "OH", "length_ang": 1.652, "bond_order": 0.73, "charge": -0.89, "hydrogen_bonds_accepted": 0, "angle_from_the_leaving_atom": 87}, {"atoms": "Si2–O15", "group": "OH", "length_ang": 1.815, "bond_order": 0.5, "charge": -0.78, "hydrogen_bonds_accepted": 1, "angle_from_the_leaving_atom": 176}], "other_changing_bonds": [{"atoms": "O12–H33", "length_ang": 1.191, "bond_order": 0.44}, {"atoms": "O15–H33", "length_ang": 1.225, "bond_order": 0.4}]}, {"point": "intermediate 2", "what": "an adduct", "molecules": "Si₃H₁₁NO₄ + HSO₄⁻ + H₃O⁺ + 2 H₂O", "free_energy_at_25_C_kJ_per_mol": {"ωB97M-V": 46.7, "PBE0-D3(BJ)": 49.0, "r²SCAN-D4": 44.2, "LC-ωPBE-D3(BJ)": 46.5, "ωB97M-V in C-PCM": 43.2}, "energy_without_thermal_terms_by_ωB97M-V_kJ_per_mol": -30.0, "centre": "Si2", "centre's_charge": 1.85, "centre's_neighbours": [{"atoms": "Si2–N5", "group": "NH(Si)(Si), which leaves", "length_ang": 2.063, "bond_order": 0.37, "charge": -1.1, "hydrogen_bonds_accepted": 0}, {"atoms": "Si2–O1", "group": "OH", "length_ang": 1.691, "bond_order": 0.63, "charge": -0.85, "hydrogen_bonds_accepted": 1, "angle_from_the_leaving_atom": 84}, {"atoms": "Si2–O3", "group": "OH", "length_ang": 1.652, "bond_order": 0.74, "charge": -0.92, "hydrogen_bonds_accepted": 0, "angle_from_the_leaving_atom": 85}, {"atoms": "Si2–O4", "group": "OH", "length_ang": 1.659, "bond_order": 0.72, "charge": -0.89, "hydrogen_bonds_accepted": 0, "angle_from_the_leaving_atom": 85}, {"atoms": "Si2–O15", "group": "OH", "length_ang": 1.752, "bond_order": 0.59, "charge": -0.86, "hydrogen_bonds_accepted": 1, "angle_from_the_leaving_atom": 175}]}, {"point": "saddle 3", "what": "Between the two ends of its descents, Si2–N5 breaks.", "unstable_mode_per_cm": "186i", "that_mode_mostly_changes": ["Si2–N5"], "free_energy_at_25_C_kJ_per_mol": {"ωB97M-V": 47.2, "PBE0-D3(BJ)": 51.0, "r²SCAN-D4": 45.3, "LC-ωPBE-D3(BJ)": 50.7, "ωB97M-V in C-PCM": 42.6}, "energy_without_thermal_terms_by_ωB97M-V_kJ_per_mol": -25.8, "centre": "Si2", "centre's_charge": 1.89, "centre's_neighbours": [{"atoms": "Si2–N5", "group": "NH(Si)(Si), which leaves", "length_ang": 2.354, "bond_order": 0.22, "charge": -1.13, "hydrogen_bonds_accepted": 0}, {"atoms": "Si2–O1", "group": "OH", "length_ang": 1.673, "bond_order": 0.66, "charge": -0.85, "hydrogen_bonds_accepted": 1, "angle_from_the_leaving_atom": 80}, {"atoms": "Si2–O3", "group": "OH", "length_ang": 1.637, "bond_order": 0.76, "charge": -0.92, "hydrogen_bonds_accepted": 0, "angle_from_the_leaving_atom": 80}, {"atoms": "Si2–O4", "group": "OH", "length_ang": 1.644, "bond_order": 0.75, "charge": -0.89, "hydrogen_bonds_accepted": 0, "angle_from_the_leaving_atom": 81}, {"atoms": "Si2–O15", "group": "OH", "length_ang": 1.712, "bond_order": 0.63, "charge": -0.87, "hydrogen_bonds_accepted": 1, "angle_from_the_leaving_atom": 175}]}, {"point": "the products' complex", "molecules": "SiH₄O₄ + HSO₄⁻ + Si₂H₈N⁺ + 3 H₂O", "free_energy_at_25_C_kJ_per_mol": {"ωB97M-V": -14.4, "PBE0-D3(BJ)": -11.1, "r²SCAN-D4": -14.4, "LC-ωPBE-D3(BJ)": -12.9, "ωB97M-V in C-PCM": -20.2}, "energy_without_thermal_terms_by_ωB97M-V_kJ_per_mol": -72.1, "centre": "Si2", "centre's_charge": 1.94, "centre's_neighbours": [{"atoms": "Si2–N5", "group": "NH₂(Si)(Si), which leaves", "length_ang": 3.996, "bond_order": 0, "charge": -0.94, "hydrogen_bonds_accepted": 0}, {"atoms": "Si2–O1", "group": "OH", "length_ang": 1.626, "bond_order": 0.77, "charge": -0.94, "hydrogen_bonds_accepted": 0}, {"atoms": "Si2–O3", "group": "OH", "length_ang": 1.639, "bond_order": 0.73, "charge": -0.91, "hydrogen_bonds_accepted": 1}, {"atoms": "Si2–O4", "group": "OH", "length_ang": 1.632, "bond_order": 0.76, "charge": -0.94, "hydrogen_bonds_accepted": 0}, {"atoms": "Si2–O15", "group": "OH", "length_ang": 1.641, "bond_order": 0.74, "charge": -0.92, "hydrogen_bonds_accepted": 0}]}], "barrier": {"at_25_C_kJ_per_mol": {"ωB97M-V": 48.3, "PBE0-D3(BJ)": 55.4, "r²SCAN-D4": 51.4, "LC-ωPBE-D3(BJ)": 51.7, "ωB97M-V in C-PCM": 47.1}, "range_over_the_methods_kJ_per_mol": 8.3, "that_range_as_percent_of_ωB97M-V's_barrier": 17, "by_ωB97M-V_it_runs": "from the separate reactants to saddle 1", "its_parts_by_ωB97M-V_kJ_per_mol": {"energy_in_a_vacuum": -70.3, "the_continuum": 50.6, "zero_point_energy": 10.4, "thermal_enthalpy": -0.8, "minus_T_times_entropy": 58.5}, "the_same_rise_by_the_structures'_B3LYP-D4_kJ_per_mol": 49.5}, "rates": [{"celsius": 25, "barrier_by_ωB97M-V_kJ_per_mol": 48.3, "log10_of_the_rate_per_second_with_1_mol_per_L_of_etchant_with_its_parts_together": {"ωB97M-V": 4.3, "PBE0-D3(BJ)": 3.1, "r²SCAN-D4": 3.8, "LC-ωPBE-D3(BJ)": 3.7, "ωB97M-V in C-PCM": 4.5}}, {"celsius": 80, "barrier_by_ωB97M-V_kJ_per_mol": 60.6, "log10_of_the_rate_per_second_with_1_mol_per_L_of_etchant_with_its_parts_together": {"ωB97M-V": 3.9, "PBE0-D3(BJ)": 3.1, "r²SCAN-D4": 3.7, "LC-ωPBE-D3(BJ)": 3.6, "ωB97M-V in C-PCM": 4.0}}, {"celsius": 160, "barrier_by_ωB97M-V_kJ_per_mol": 78.9, "log10_of_the_rate_per_second_with_1_mol_per_L_of_etchant_with_its_parts_together": {"ωB97M-V": 3.4, "PBE0-D3(BJ)": 3.1, "r²SCAN-D4": 3.5, "LC-ωPBE-D3(BJ)": 3.3, "ωB97M-V in C-PCM": 3.5}}], "another_path": {"mechanism": "associative: the centre takes a new group, and the bond breaks afterwards", "points": ["the reactants' complex", "saddle 1", "intermediate 1", {"point": "saddle 4", "what": "Between the two ends of its descents, Si2–N5 breaks and H27 moves from O8 to O15.", "unstable_mode_per_cm": "216i", "that_mode_mostly_changes": ["Si2–N5"], "free_energy_at_25_C_kJ_per_mol": {"ωB97M-V": 48.0, "PBE0-D3(BJ)": 53.5, "r²SCAN-D4": 46.9, "LC-ωPBE-D3(BJ)": 54.3, "ωB97M-V in C-PCM": 39.0}, "energy_without_thermal_terms_by_ωB97M-V_kJ_per_mol": -20.5, "centre": "Si2", "centre's_charge": 1.9, "centre's_neighbours": [{"atoms": "Si2–N5", "group": "NH(Si)(Si), which leaves", "length_ang": 2.431, "bond_order": 0.19, "charge": -1.14, "hydrogen_bonds_accepted": 0}, {"atoms": "Si2–O1", "group": "OH", "length_ang": 1.627, "bond_order": 0.76, "charge": -0.91, "hydrogen_bonds_accepted": 0, "angle_from_the_leaving_atom": 84}, {"atoms": "Si2–O3", "group": "OH", "length_ang": 1.635, "bond_order": 0.76, "charge": -0.9, "hydrogen_bonds_accepted": 0, "angle_from_the_leaving_atom": 80}, {"atoms": "Si2–O4", "group": "OH", "length_ang": 1.626, "bond_order": 0.78, "charge": -0.91, "hydrogen_bonds_accepted": 0, "angle_from_the_leaving_atom": 82}, {"atoms": "Si2–O8", "group": "OH₂", "length_ang": 1.783, "bond_order": 0.51, "charge": -0.72, "hydrogen_bonds_accepted": 0, "angle_from_the_leaving_atom": 176}], "other_changing_bonds": [{"atoms": "O8–H27", "length_ang": 1.047, "bond_order": 0.61}, {"atoms": "O15–H27", "length_ang": 1.47, "bond_order": 0.22}]}, "the products' complex"], "barrier_at_25_C_kJ_per_mol": {"ωB97M-V": 48.3, "PBE0-D3(BJ)": 55.4, "r²SCAN-D4": 51.4, "LC-ωPBE-D3(BJ)": 54.3, "ωB97M-V in C-PCM": 41.3}}, "net_reaction": {"about": "That bond's reaction with the neutral reagent, between separate molecules in the continuum with no explicit water, each at 1 mol/L but for water, which is pure. Against eight measured equilibria, ωB97M-V's net reactions are 28 kJ/mol (109%) too favourable for the four in which HF replaces a borate's OH, and 6 (47%) off on average for the rest.", "smiles": "O + O[Si](O)(O)N([SiH3])[SiH3] >> O[Si](O)(O)O + [SiH3]N[SiH3]", "free_energy_at_25_C_kJ_per_mol": {"ωB97M-V": -39.7, "PBE0-D3(BJ)": -37.3, "r²SCAN-D4": -43.1, "LC-ωPBE-D3(BJ)": -34.2, "CCSD(T)": -39.4, "ωB97M-V in C-PCM": -42.1}, "energy_without_thermal_terms_by_ωB97M-V_kJ_per_mol": -20.1}, "starts_in_the_search": 10574, "series": ["Si–N(SiH₃)₂, with NH₂ or OH on the centre, in which what changes is the number of OH groups on the centre", "Si(OH)₃ bound to N, in which what changes is the group that leaves", "Si(OH)₃ bound to SiH₃ through a bridge, in which what changes is the bridge", "Si(OH)₃–N(SiH₃)₂ with each etchant"], "structures_ang": {"the separate cluster": ["O 1.370 1.654 0.759", "Si 0.498 1.068 -0.501", "O 1.405 0.837 -1.848", "O -0.605 2.141 -1.068", "N -0.192 -0.372 0.126", "Si 0.093 -0.876 1.779", "Si -1.209 -1.384 -0.876", "H 1.863 2.482 0.658", "H 2.133 0.199 -1.802", "H -1.312 2.427 -0.471", "H 1.529 -1.132 2.041", "H -0.408 0.120 2.756", "H -0.659 -2.144 1.958", "H -0.630 -2.744 -1.007", "H -2.565 -1.513 -0.288", "H -1.310 -0.761 -2.216"], "the reactants' complex": ["O -1.381 -1.869 -0.762", "Si -0.316 -0.682 -1.097", "O 1.134 -0.967 -0.361", "O -0.950 0.729 -0.512", "N -0.063 -0.535 -2.777", "Si -0.604 0.896 -3.632", "Si 0.744 -1.797 -3.684", "O 0.963 -1.393 2.289", "O 2.848 0.992 0.191", "S 2.037 2.061 1.047", "O 1.561 1.352 2.248", "O 3.008 3.094 1.328", "O 0.917 2.506 0.211", "O -0.906 1.853 3.337", "O -1.696 -1.878 2.011", "O -2.368 0.596 1.709", "H -1.587 -2.035 0.187", "H 1.106 -1.320 0.569", "H -0.302 1.446 -0.277", "H 0.055 2.120 -3.118", "H -0.225 0.700 -5.053", "H -2.074 1.066 -3.536", "H -0.106 -2.247 -4.813", "H 2.033 -1.312 -4.236", "H 0.996 -2.935 -2.770", "H 1.606 -1.922 2.787", "H 1.204 -0.453 2.441", "H 2.249 0.235 -0.092", "H -1.913 0.704 0.815", "H -1.080 2.807 3.360", "H 0.007 1.754 2.973", "H -0.748 -1.813 2.288", "H -2.126 -2.518 2.598", "H -1.799 1.149 2.390", "H -2.225 -0.385 1.942"], "saddle 1": ["O -1.222 -0.419 -0.030", "Si -0.129 -0.346 1.168", "O 1.066 0.740 1.093", "O -0.497 -0.927 2.648", "N 0.827 -1.864 0.629", "Si -0.209 -3.172 -0.122", "Si 1.981 -2.515 1.886", "O 2.334 -0.774 -1.542", "O -0.291 2.897 -2.410", "S -0.130 3.573 -0.995", "O 1.052 2.968 -0.367", "O -1.351 3.261 -0.228", "O 0.014 4.986 -1.278", "O -0.037 0.359 -2.463", "O -1.403 1.541 1.953", "O -3.184 1.233 -0.599", "H -2.007 0.195 -0.150", "H 1.007 1.574 0.561", "H 3.018 -0.159 -1.231", "H -1.426 -3.308 0.696", "H 0.609 -4.403 -0.046", "H -0.469 -2.799 -1.521", "H 1.213 -3.460 2.718", "H 3.044 -3.208 1.132", "H 2.516 -1.380 2.658", "H -0.557 -0.001 -1.714", "H 2.800 -1.404 -2.115", "H -0.170 1.867 -2.390", "H -0.893 -0.324 3.294", "H 0.876 0.043 -2.274", "H 1.431 -1.507 -0.155", "H -2.351 1.364 2.067", "H -1.366 2.246 1.268", "H -3.459 1.073 -1.515", "H -2.638 2.049 -0.629"], "intermediate 1": ["O -0.733 -0.488 -0.379", "Si 0.510 -0.450 0.713", "O 1.888 0.309 0.250", "O 0.409 -1.285 2.136", "N 1.189 -2.130 -0.090", "Si -0.141 -3.219 -0.679", "Si 2.403 -2.979 0.957", "O -2.596 0.890 2.423", "O 0.126 3.133 -2.395", "S 0.527 3.586 -0.938", "O 1.788 2.920 -0.602", "O -0.556 3.119 -0.042", "O 0.611 5.028 -1.019", "O 0.050 0.595 -2.803", "O -0.148 1.086 1.582", "O -2.708 1.366 -0.290", "H -1.501 0.135 -0.302", "H 1.880 1.275 0.064", "H -2.929 1.014 1.506", "H -1.218 -3.235 0.323", "H 0.464 -4.570 -0.774", "H -0.570 -2.775 -2.016", "H 1.662 -3.897 1.842", "H 3.270 -3.749 0.036", "H 3.200 -1.988 1.700", "H -0.216 0.114 -1.985", "H -2.862 -0.009 2.674", "H 0.112 2.111 -2.514", "H 0.224 -0.794 2.950", "H 0.933 0.257 -3.022", "H 1.694 -1.810 -0.929", "H -1.062 0.977 2.015", "H -0.238 1.905 1.009", "H -2.115 2.141 -0.383", "H -3.345 1.416 -1.019"], "saddle 2": ["O -1.725 -0.518 -0.230", "Si -0.814 -0.295 1.169", "O 0.599 0.540 1.075", "O -1.207 -1.121 2.545", "N 0.227 -1.908 0.603", "Si -0.774 -3.186 -0.196", "Si 1.296 -2.559 1.907", "O 1.780 -0.547 -1.646", "O -0.538 2.799 -2.072", "S -0.684 3.456 -0.747", "O 0.454 3.091 0.131", "O -1.960 2.906 -0.095", "O -0.835 4.895 -0.895", "O -0.494 0.266 -2.416", "O -1.827 1.158 1.567", "O 2.754 1.863 -0.927", "H -2.598 -0.096 -0.247", "H 0.538 1.505 0.902", "H 2.360 -0.974 -2.296", "H -2.055 -3.314 0.521", "H -0.010 -4.451 -0.069", "H -0.933 -2.848 -1.621", "H 0.518 -3.573 2.645", "H 2.449 -3.195 1.232", "H 1.751 -1.468 2.785", "H -1.056 -0.091 -1.661", "H 2.226 0.307 -1.385", "H -0.491 1.286 -2.287", "H -1.812 -0.696 3.171", "H 0.462 -0.077 -2.201", "H 0.850 -1.520 -0.132", "H -1.664 1.572 2.430", "H -1.869 2.053 0.732", "H 1.969 2.371 -0.623", "H 3.113 2.371 -1.670"], "intermediate 2": ["O -1.731 -0.541 -0.225", "Si -0.851 -0.276 1.194", "O 0.591 0.522 1.082", "O -1.190 -1.167 2.552", "N 0.229 -1.928 0.594", "Si -0.775 -3.198 -0.196", "Si 1.302 -2.564 1.892", "O 1.815 -0.545 -1.664", "O -0.655 2.766 -2.035", "S -0.675 3.517 -0.767", "O 0.439 3.120 0.109", "O -2.001 3.117 -0.013", "O -0.777 4.945 -0.982", "O -0.483 0.207 -2.386", "O -1.843 1.115 1.578", "O 2.770 1.861 -0.914", "H -2.591 -0.092 -0.260", "H 0.527 1.488 0.940", "H 2.387 -0.949 -2.334", "H -2.055 -3.330 0.522", "H -0.023 -4.473 -0.081", "H -0.944 -2.864 -1.622", "H 0.544 -3.593 2.631", "H 2.467 -3.189 1.224", "H 1.753 -1.477 2.778", "H -1.036 -0.150 -1.617", "H 2.251 0.312 -1.396", "H -0.508 1.215 -2.268", "H -1.792 -0.763 3.194", "H 0.488 -0.110 -2.178", "H 0.842 -1.528 -0.140", "H -1.690 1.515 2.447", "H -1.911 2.291 0.601", "H 1.984 2.368 -0.616", "H 3.142 2.378 -1.644"], "saddle 3": ["O -1.746 -0.543 -0.179", "Si -0.945 -0.173 1.242", "O 0.530 0.517 1.076", "O -1.197 -1.123 2.560", "N 0.295 -2.056 0.565", "Si -0.746 -3.264 -0.210", "Si 1.335 -2.624 1.880", "O 1.849 -0.495 -1.692", "O -0.734 2.751 -2.026", "S -0.664 3.539 -0.786", "O 0.439 3.089 0.079", "O -1.999 3.258 0.017", "O -0.678 4.964 -1.034", "O -0.480 0.186 -2.346", "O -1.919 1.189 1.602", "O 2.811 1.894 -0.910", "H -2.645 -0.182 -0.250", "H 0.517 1.471 0.846", "H 2.396 -0.863 -2.404", "H -2.022 -3.378 0.525", "H -0.071 -4.589 -0.159", "H -0.956 -2.897 -1.624", "H 0.562 -3.612 2.666", "H 2.529 -3.297 1.308", "H 1.782 -1.506 2.734", "H -1.025 -0.172 -1.576", "H 2.282 0.362 -1.420", "H -0.531 1.192 -2.245", "H -1.806 -0.774 3.228", "H 0.507 -0.104 -2.141", "H 0.870 -1.590 -0.153", "H -1.804 1.588 2.478", "H -1.957 2.425 0.602", "H 2.018 2.399 -0.629", "H 3.203 2.417 -1.626"], "the products' complex": ["O -1.326 -0.138 -1.221", "Si -1.901 -1.438 -0.433", "O -0.733 -2.479 0.058", "O -2.741 -0.891 0.855", "N 0.065 1.781 0.888", "Si 0.785 3.151 -0.094", "Si 0.470 1.682 2.674", "O 1.211 -1.500 1.566", "O 2.815 -1.606 -1.981", "S 2.192 -0.157 -1.920", "O 1.952 0.144 -0.498", "O 3.197 0.702 -2.513", "O 0.931 -0.209 -2.671", "O -2.766 1.841 0.974", "O -2.854 -2.280 -1.470", "O 1.111 -3.496 -1.669", "H -0.518 -0.203 -1.789", "H -0.047 -2.151 0.708", "H -2.830 0.087 0.951", "H 0.552 2.820 -1.509", "H 2.211 3.214 0.269", "H 0.050 4.356 0.337", "H 1.905 1.361 2.754", "H -0.408 0.649 3.247", "H 0.172 3.030 3.197", "H 0.694 -3.722 -2.516", "H 1.862 -2.144 1.884", "H -0.983 1.811 0.807", "H 0.370 0.912 0.412", "H 1.656 -1.006 0.841", "H -3.216 2.247 0.216", "H -3.236 -3.121 -1.176", "H 0.372 -3.190 -1.085", "H 2.109 -2.345 -1.851", "H -3.127 2.287 1.757"], "saddle 4": ["O 1.612 1.359 -0.357", "Si 1.253 -0.081 0.311", "O 2.522 -1.035 0.702", "O -0.127 -0.250 1.154", "N 1.977 0.983 2.373", "Si 1.378 0.067 3.759", "Si 1.580 2.704 2.266", "O 0.803 -0.935 -1.189", "O -0.794 0.237 -2.893", "S -1.321 1.603 -2.674", "O -0.436 2.369 -1.794", "O -1.675 2.287 -3.897", "O -2.696 1.422 -1.909", "O -2.243 -2.144 -2.311", "O -0.090 -3.284 -1.149", "O -2.483 -0.511 -0.155", "H 0.914 1.782 -0.913", "H 2.801 -1.684 0.038", "H -2.627 0.731 -1.168", "H 0.019 0.563 4.065", "H 2.250 0.309 4.937", "H 1.368 -1.382 3.473", "H 2.603 3.399 1.459", "H 0.224 2.868 1.705", "H 1.576 3.291 3.634", "H 2.987 0.843 2.256", "H 0.485 -1.931 -1.153", "H 0.226 -0.460 -1.867", "H -0.974 -0.415 0.667", "H -2.969 -2.470 -2.865", "H -1.851 -1.382 -2.785", "H -0.931 -3.094 -1.636", "H 0.414 -3.891 -1.713", "H -2.529 -1.256 -0.805", "H -3.245 -0.613 0.437"]}, "run_times": ["search by a learned potential (OrbMol-v2) plus a model of solvation (35 atoms): 759 s on 32 vCPUs (AMD EPYC).", "convergence of saddles, with the descents to their ends, by B3LYP-D4 in C-PCM water, in PySCF, 4 runs (35 atoms): 1,315 to 1,567 s each on 16 vCPUs (AMD EPYC).", "relaxation of the lowest candidates by B3LYP-D4 in C-PCM water, in PySCF, 6 runs (35 atoms): 137 to 1,418 s each on 16 vCPUs (AMD EPYC, Intel Xeon).", "vibrations by B3LYP-D4 in C-PCM water, in PySCF, 9 runs (35 atoms): 1,315 to 2,421 s each on 32 vCPUs (AMD EPYC, Intel Xeon).", "def2-TZVPD single points in PySCF, in four functionals in SMD water, and in ωB97M-V also in C-PCM and a vacuum, 9 runs (35 atoms): 1,211 to 1,569 s each on 8 vCPUs (AMD EPYC, Intel Xeon).", "search by a learned potential (OrbMol-v2) plus a model of solvation, 4 runs (16 to 19 atoms): 198 to 861 s each on 16 vCPUs (AMD EPYC, Intel Xeon).", "relaxation of the lowest candidates by B3LYP-D4 in C-PCM water, in PySCF, 4 runs (3 to 16 atoms): 17 to 279 s each on 4 vCPUs (AMD EPYC, Intel Xeon).", "vibrations by B3LYP-D4 in C-PCM water, in PySCF, 3 runs (16 to 19 atoms): 222 to 289 s each on 16 vCPUs (AMD EPYC, Intel Xeon).", "relaxation of the lowest candidates by B3LYP-D4 in C-PCM water, in PySCF, 5 runs (19 atoms): 45 to 257 s each on 8 vCPUs (AMD EPYC, Intel Xeon).", "def2-TZVPD single points in PySCF, in four functionals in SMD water, and in ωB97M-V also in C-PCM and a vacuum, 6 runs (3 to 19 atoms): 18 to 409 s each on 4 vCPUs (AMD EPYC, Intel Xeon).", "search by a learned potential (OrbMol-v2) plus a model of solvation, 3 runs (3 to 10 atoms): 10 to 208 s each on 4 vCPUs (AMD EPYC).", "vibrations by B3LYP-D4 in C-PCM water, in PySCF, 3 runs (3 to 10 atoms): 7 to 86 s each on 4 vCPUs (AMD EPYC)."]}